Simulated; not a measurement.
{"material": "amorphous SiO₂/largely crystalline HfO₂ with an oxide layer of 75% Ag and 25% B", "family": "dipole layers between amorphous silica and largely crystalline hafnia", "design": {"dopant": "B", "codopant": "Ag", "share": 75}, "added_cations_1e14_per_cm2": {"Ag": 5.44, "B": 1.81}, "method": "Learned potentials made this structure. NEP89 quenched the two films, and PET-MAD relaxed them, and then, with every mass set to 25 u, melted the middle of the stack at 5000 K, held it at 3200 K for 4.5 ps, cooled it to 1400 K in 9 ps and then to 100 K, and relaxed it. r²SCAN at 500 eV (PAW, Γ point, dipole correction) then relaxed it for up to 12 steps, towards 0.12 eV/Å. Atoms tagged 0 stayed where the potentials put them, and those tagged 2 moved as one body. The undoped stacks' and crystalline oxides' values were calculated beforehand in the DFT code, with the same PAW files. A threshold shift is the vacuum step of a blank, which is the same stack with a layer of HfO₂, less this stack's.", "check_against_measurements": "This method missed its check: for six elements, differences between mean shifts were 0.32 V off, where 0.25 was allowed and predicting no change gives 0.44. That supports a large change's direction, and not its size. The other quantities are unchecked. No measured shift was compared for Ag. No measured shift was compared for B.", "limits": "There is no silicon channel, gate metal or fixed charge, and the layer was put at the interface by hand. The potentials have no explicit long-range electrostatics. PET-MAD's energies favour large dipoles more than r²SCAN's do, so it probably exaggerates differences between layers. The slab's free faces can set its gap. The melt's height is fixed by an assumed volume for each oxide, which the added thickness mostly repeats.", "note": "This is one small glass. Its step scatters from glass to glass by 0.6 to 1.2 V, depending on the layer, so only the mean of many is a prediction. A state's shares are as the DFT code divides it among the atoms, and another division would give other shares.", "zero_of_the_shifts": "The blank only adds HfO₂ to HfO₂, which should shift nothing, yet its vacuum step lies 0.26 ± 0.05 V from that of the stack with no layer, for an unknown cause. So the zero of these shifts is unsure by about that much, and those from the blank were mostly more negative than the measured ones.", "threshold_shift_of_all_cells_V": {"mean": -0.777, "standard_error": 0.094, "cells": 124, "mean_from_the_stack_with_no_layer": -0.51}, "r2SCAN": {"vacuum_step_hafnia_less_silica_eV": -1.48, "slab_gap_eV": 2.587, "highest_filled_state_shares": {"Si": 0.02, "O": 0.38, "Hf": 0.02, "B": 0.0, "Ag": 0.58}, "lowest_empty_state_shares": {"Si": 0.05, "O": 0.46, "Hf": 0.06, "B": 0.01, "Ag": 0.42}, "threshold_shift_V": -0.028, "largest_force_left_eV_per_angstrom": 0.699, "dopants": {"Ag": {"effective_coordination_number": 2.69, "oxygen_bond_angstrom": 2.267, "share_of_its_oxygens_on_Si": 0.58, "share_of_its_oxygens_on_Hf": 0.58}, "B": {"effective_coordination_number": 2.98, "oxygen_bond_angstrom": 1.37, "share_of_its_oxygens_on_Si": 0.5, "share_of_its_oxygens_on_Hf": 0.5}}, "Si_O_Si_bridges": 41, "oxygens_on_one_Si": 14, "O_O_bonds": 0}, "structure_from_the_learned_potentials": {"cell_angstrom": [10.5, 10.5, 29.0], "elements": "Si O O O O O O Si O Si O O Si O Si Si O O O O O O O Si O Si Si Si O Si O O Si O Si O O O Si Si O O O O O O Si Si O O O O O O Si Si O O O O O Si Si O O O O Si O Si O Si O Hf Hf O Hf Hf Hf O O Hf Hf O O Hf Hf O Hf O O O O O O O Hf O Hf Hf O O O Hf O O O O O O Hf O O Hf O O O Hf O O O Hf O O O Hf O Hf O O O O O O O Hf Hf O Hf Hf O O O O O B Ag O Ag Ag O Ag O Ag B O Ag O", "tags": "00010101010100010110011010101001110000010110100111100011001011001011111012222121222122121121212221111221221122111111122222211221112121211221211111111111111111", "positions_angstrom": [[4.192, 7.309, 6.529], [10.113, 2.678, 7.205], [5.676, 0.878, 5.407], [5.307, 4.884, 12.015], [7.445, 2.252, 6.912], [3.968, 7.743, 12.856], [2.158, 2.069, 6.683], [5.248, 8.3, 12.13], [2.629, 6.923, 6.301], [8.717, 4.917, 16.138], [1.363, 6.406, 8.629], [2.506, 5.46, 10.973], [7.486, 5.762, 8.863], [6.693, 7.176, 8.75], [5.198, 10.013, 6.226], [8.894, 0.2, 10.004], [8.448, 8.192, 6.662], [7.416, 5.292, 10.389], [10.163, 8.652, 12.792], [10.499, 6.681, 6.262], [5.989, 3.708, 5.539], [3.87, 3.345, 10.321], [1.036, 7.687, 10.805], [3.377, 1.341, 7.479], [1.842, 9.951, 12.136], [1.363, 6.176, 7.002], [2.383, 0.953, 12.5], [5.959, 2.256, 6.289], [5.789, 9.775, 12.653], [1.162, 3.162, 7.365], [6.44, 9.789, 7.247], [8.22, 5.245, 12.694], [1.142, 6.148, 10.287], [10.369, 10.115, 10.431], [8.837, 1.728, 7.51], [5.156, 6.067, 6.169], [8.263, 9.516, 9.065], [6.666, 4.734, 7.909], [5.213, 7.354, 9.367], [9.504, 4.33, 12.052], [4.788, 8.552, 5.623], [6.277, 1.623, 12.671], [4.77, 5.865, 9.802], [4.737, 2.256, 7.389], [8.163, 0.406, 11.431], [1.644, 3.34, 8.921], [6.424, 5.077, 6.315], [7.942, 1.57, 12.558], [8.476, 1.161, 14.052], [2.519, 4.386, 15.093], [8.629, 2.908, 11.881], [8.926, 6.031, 8.18], [8.643, 1.626, 9.117], [3.774, 10.405, 6.895], [6.423, 2.985, 16.654], [6.851, 5.654, 11.878], [4.245, 7.67, 8.126], [7.83, 5.786, 5.814], [5.056, 8.456, 10.513], [1.404, 4.589, 6.678], [0.192, 3.882, 13.026], [0.545, 9.072, 11.533], [8.938, 6.659, 6.669], [8.978, 0.225, 6.897], [1.763, 1.504, 13.901], [2.813, 1.052, 8.976], [10.328, 5.219, 10.847], [2.57, 2.416, 9.899], [1.93, 1.949, 11.295], [4.036, 4.886, 10.824], [6.553, 7.223, 12.232], [8.029, 9.513, 7.455], [4.431, 1.493, 19.104], [9.595, 1.603, 23.166], [4.348, 9.436, 22.065], [0.849, 7.997, 23.59], [6.096, 1.601, 23.167], [0.84, 3.203, 14.773], [9.595, 6.852, 23.165], [4.337, 9.564, 19.957], [2.597, 8.32, 21.773], [7.845, 9.439, 22.069], [2.597, 6.849, 23.162], [4.258, 4.317, 19.993], [0.843, 5.557, 23.532], [0.846, 4.186, 22.064], [9.686, 0.388, 19.474], [7.841, 5.559, 23.539], [2.692, 0.571, 19.478], [7.881, 10.052, 19.9], [7.848, 2.751, 23.593], [10.101, 2.197, 16.177], [6.097, 3.072, 21.777], [1.816, 3.099, 16.833], [7.848, 8.001, 23.593], [4.346, 7.998, 23.591], [7.845, 4.189, 22.067], [0.751, 4.676, 19.562], [8.624, 0.718, 16.067], [5.986, 0.276, 19.394], [5.97, 9.363, 18.043], [2.597, 3.069, 21.772], [4.344, 2.748, 23.591], [7.131, 7.831, 17.031], [7.842, 0.31, 23.541], [9.584, 0.35, 21.582], [4.592, 6.719, 19.358], [6.12, 3.959, 17.898], [0.849, 2.748, 23.59], [2.592, 0.345, 21.58], [4.151, 8.292, 18.229], [9.286, 4.69, 17.705], [2.749, 9.906, 17.787], [2.778, 5.567, 19.341], [3.012, 5.041, 17.432], [8.034, 6.369, 16.006], [1.115, 1.751, 19.25], [0.847, 9.436, 22.064], [9.595, 8.324, 21.778], [6.092, 0.349, 21.581], [0.843, 0.307, 23.534], [4.346, 4.187, 22.064], [2.593, 5.595, 21.58], [1.057, 8.14, 15.994], [5.123, 2.668, 15.766], [6.097, 6.85, 23.166], [6.09, 5.598, 21.579], [6.051, 5.211, 19.397], [2.294, 7.433, 18.652], [9.966, 7.458, 18.601], [4.347, 0.307, 23.537], [9.893, 10.235, 17.545], [6.098, 8.322, 21.778], [7.071, 1.495, 17.085], [9.584, 5.599, 21.58], [9.293, 5.826, 19.402], [0.127, 3.074, 18.08], [9.596, 3.074, 21.778], [2.597, 1.6, 23.164], [0.824, 8.651, 17.806], [4.346, 5.556, 23.536], [0.903, 9.714, 19.885], [7.409, 6.703, 18.754], [7.839, 4.488, 20.046], [7.896, 9.326, 15.915], [2.559, 4.23, 16.461], [4.804, 3.805, 13.949], [10.098, 4.814, 15.322], [1.683, 9.538, 14.557], [8.171, 8.798, 13.696], [5.2, 7.381, 16.728], [10.482, 6.942, 14.325], [7.632, 3.737, 15.795], [4.319, 7.371, 14.843], [5.357, 0.595, 12.633], [9.092, 2.12, 18.856], [3.709, 1.147, 16.504], [4.018, 0.915, 12.608]]}, "structure_after_r2SCAN": {"cell_angstrom": [10.5, 10.5, 29.0], "elements": "Si O O O O O O Si O Si O O Si O Si Si O O O O O O O Si O Si Si Si O Si O O Si O Si O O O Si Si O O O O O O Si Si O O O O O O Si Si O O O O O Si Si O O O O Si O Si O Si O Hf Hf O Hf Hf Hf O O Hf Hf O O Hf Hf O Hf O O O O O O O Hf O Hf Hf O O O Hf O O O O O O Hf O O Hf O O O Hf O O O Hf O O O Hf O Hf O O O O O O O Hf Hf O Hf Hf O O O O O B Ag O Ag Ag O Ag O Ag B O Ag O", "tags": "00010101010100010110011010101001110000010110100111100011001011001011111012222121222122121121212221111221221122111111122222211221112121211221211111111111111111", "positions_angstrom": [[4.192, 7.309, 6.529], [10.113, 2.678, 7.205], [5.676, 0.878, 5.407], [5.305, 4.958, 11.962], [7.445, 2.252, 6.912], [4.131, 7.751, 12.951], [2.158, 2.069, 6.683], [5.336, 8.334, 12.126], [2.629, 6.923, 6.301], [8.572, 4.888, 15.841], [1.363, 6.406, 8.629], [2.503, 5.477, 10.967], [7.486, 5.762, 8.863], [6.693, 7.176, 8.75], [5.198, 10.013, 6.226], [8.905, 0.209, 9.978], [8.448, 8.192, 6.662], [7.426, 5.28, 10.378], [10.093, 8.652, 12.613], [10.499, 6.681, 6.262], [5.989, 3.708, 5.539], [3.868, 3.351, 10.306], [1.101, 7.721, 10.755], [3.377, 1.341, 7.479], [1.844, 9.953, 12.032], [1.363, 6.176, 7.002], [2.389, 0.935, 12.444], [5.959, 2.256, 6.289], [5.846, 9.824, 12.593], [1.162, 3.162, 7.365], [6.44, 9.789, 7.247], [8.236, 5.242, 12.667], [1.145, 6.174, 10.264], [10.401, 10.154, 10.327], [8.837, 1.728, 7.51], [5.156, 6.067, 6.169], [8.263, 9.516, 9.065], [6.666, 4.734, 7.909], [5.213, 7.354, 9.367], [9.467, 4.339, 11.906], [4.788, 8.552, 5.623], [6.238, 1.685, 12.494], [4.763, 5.854, 9.75], [4.737, 2.256, 7.389], [8.2, 0.414, 11.414], [1.644, 3.34, 8.921], [6.424, 5.077, 6.315], [7.905, 1.64, 12.453], [8.396, 1.305, 13.963], [2.44, 4.517, 14.823], [8.549, 2.959, 11.718], [8.926, 6.031, 8.18], [8.643, 1.626, 9.117], [3.774, 10.405, 6.895], [6.212, 2.994, 16.484], [6.877, 5.68, 11.857], [4.245, 7.67, 8.126], [7.83, 5.786, 5.814], [5.048, 8.448, 10.516], [1.404, 4.589, 6.678], [0.21, 3.796, 12.748], [0.542, 9.102, 11.428], [8.938, 6.659, 6.669], [8.978, 0.225, 6.897], [1.834, 1.533, 13.841], [2.813, 1.052, 8.976], [10.29, 5.301, 10.763], [2.573, 2.416, 9.888], [1.918, 1.946, 11.265], [4.028, 4.896, 10.782], [6.627, 7.255, 12.176], [8.029, 9.513, 7.455], [4.296, 1.66, 18.735], [9.497, 1.815, 22.766], [4.25, 9.648, 21.665], [0.751, 8.209, 23.189], [5.998, 1.813, 22.766], [0.825, 3.237, 14.514], [9.497, 7.064, 22.764], [4.201, 9.748, 19.542], [2.499, 8.532, 21.372], [7.747, 9.651, 21.668], [2.499, 7.061, 22.762], [4.159, 4.513, 19.613], [0.745, 5.769, 23.131], [0.748, 4.398, 21.663], [9.629, 0.48, 19.072], [7.743, 5.771, 23.138], [2.629, 0.706, 19.073], [7.789, 10.226, 19.52], [7.75, 2.963, 23.192], [10.174, 2.259, 15.876], [5.999, 3.284, 21.376], [1.799, 3.258, 16.605], [7.75, 8.213, 23.192], [4.248, 8.21, 23.19], [7.747, 4.401, 21.666], [0.671, 4.822, 19.212], [8.556, 0.994, 16.021], [5.909, 0.457, 18.929], [5.909, 9.389, 17.758], [2.499, 3.281, 21.371], [4.246, 2.96, 23.19], [7.031, 7.941, 16.635], [7.744, 0.522, 23.14], [9.486, 0.562, 21.181], [4.517, 6.894, 18.938], [5.922, 4.16, 17.528], [0.751, 2.96, 23.19], [2.494, 0.557, 21.18], [4.068, 8.45, 17.796], [9.215, 4.784, 17.386], [2.636, 10.041, 17.369], [2.678, 5.777, 19.007], [2.953, 5.271, 17.075], [7.796, 6.294, 15.676], [0.956, 1.864, 18.947], [0.749, 9.648, 21.664], [9.497, 8.536, 21.377], [5.994, 0.561, 21.18], [0.745, 0.519, 23.133], [4.248, 4.399, 21.663], [2.495, 5.807, 21.179], [1.057, 8.099, 15.69], [4.983, 2.666, 15.506], [5.999, 7.061, 22.765], [5.992, 5.81, 21.178], [5.948, 5.407, 19.034], [2.214, 7.614, 18.371], [9.85, 7.596, 18.185], [4.249, 0.518, 23.136], [9.881, 10.321, 17.173], [6.0, 8.534, 21.377], [6.738, 1.514, 17.074], [9.486, 5.811, 21.179], [9.192, 5.992, 19.02], [0.082, 3.195, 17.756], [9.498, 3.286, 21.377], [2.499, 1.812, 22.763], [0.761, 8.734, 17.426], [4.248, 5.768, 23.135], [0.818, 9.832, 19.502], [7.331, 6.847, 18.374], [7.738, 4.632, 19.646], [7.779, 9.579, 15.777], [2.498, 4.385, 16.194], [4.866, 3.898, 13.793], [9.931, 4.795, 14.979], [2.246, 8.898, 14.082], [8.254, 9.046, 13.666], [5.118, 7.573, 16.265], [10.33, 6.919, 14.064], [7.594, 3.537, 15.676], [3.822, 6.548, 14.704], [5.366, 0.623, 12.529], [8.981, 2.09, 18.172], [3.455, 1.1, 15.874], [4.016, 0.881, 12.532]]}, "run_times": ["melt and quench of 2 cells with the learned potential PET-MAD, 64 runs (158 atoms): 3,214 to 6,331 s each on 4 vCPUs (AMD EPYC, Intel Xeon).", "r²SCAN relaxation, 126 runs (158 atoms): 135 to 856 s each on 16 vCPUs (AMD EPYC, Intel Xeon).", "HSE06 single point, 4 runs (158 atoms): 378 to 540 s each on 16 vCPUs (AMD EPYC)."]}